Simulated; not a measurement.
{"formula": "Tl2Zn(H2P2O7)2·2H2O", "space_group": "P-1", "property": "dielectric response", "method": {"name": "r²SCAN perturbation theory, at 0 K", "program": "dft"}, "notes": ["Any group that turns in the real crystal, and would add to the static permittivity, is held here in one orientation.", "The indices and the reflectance, at normal incidence, hold well below the gap and above the vibrations, and the polarisability is by Clausius and Mossotti's relation. A single permittivity is a mean over directions, and the single index and the reflectance follow from the mean electronic permittivity. The principal indices are listed lowest first, and the birefringence is their spread.", "Tensors have x along a and y in the plane of a and b, and a Born tensor is that of the atom at its site's listed position, with a row for each direction of the field. An element's sites are numbered in the structure's order.", "The listed frequencies are harmonic, at Γ and transverse, with each degenerate set given once. Stability away from Γ wasn't calculated.", "The values leave out spin–orbit coupling.", "The remaining notes are on the crystal's structure and ground state.", "The gap in r²SCAN is typically 20 to 30% too narrow, by our tests.", "With spin–orbit coupling a gap in r²SCAN is usually too narrow, so it needn't be nearer the real one than the gap without."], "caution": "Some of these results are doubtful; see the notes after them.", "structure": {"cell": {"a": 6.94, "b": 7.408, "c": 7.652, "alpha": 81.05, "beta": 72.29, "gamma": 85.02}, "sites": [["Tl", "2i", 0.3945, 0.7758, 0.1995], ["Zn", "1a", 0, 0, 0], ["H", "2i", 0.1223, 0.1839, 0.6484], ["H", "2i", 0.1108, 0.3203, 0.7909], ["H", "2i", 0.2369, 0.4587, 0.0387], ["H", "2i", 0.4375, 0.2331, 0.4189], ["P", "2i", 0.163, 0.2288, 0.2602], ["P", "2i", 0.2521, 0.6944, 0.7456], ["O", "2i", 0.0497, 0.2122, 0.7735], ["O", "2i", 0.0755, 0.7376, 0.6457], ["O", "2i", 0.1937, 0.1078, 0.1118], ["O", "2i", 0.247, 0.1558, 0.4175], ["O", "2i", 0.2506, 0.4206, 0.1697], ["O", "2i", 0.2276, 0.5007, 0.8441], ["O", "2i", 0.2466, 0.8384, 0.8656], ["O", "2i", 0.4398, 0.7072, 0.5704]], "relaxed_in": "r²SCAN", "starting_structure": "a calculated one from the Materials Project"}, "values": {"static_permittivity": 8.25, "electronic_permittivity": 2.65, "ionic_permittivity": 5.59, "refractive_index": 1.63, "principal_refractive_indices": [1.612, 1.627, 1.648], "birefringence": 0.036, "reflectance_below_the_gap": 0.057, "electronic_polarisability_Å3_per_formula_unit": 31.4, "static_permittivity_tensor": [[9.52, -0.32, 0.67], [-0.32, 7.77, -0.54], [0.67, -0.54, 7.45]], "electronic_permittivity_tensor": [[2.69, -0.01, 0.05], [-0.01, 2.64, 0.01], [0.05, 0.01, 2.64]], "born_charges_e": [{"site": "Tl", "mean": 1.7, "tensor": [[1.74, -0.2, 0.16], [-0.22, 1.73, -0.03], [0.19, -0.06, 1.63]]}, {"site": "Zn", "mean": 2.34, "tensor": [[2.33, 0, 0.21], [-0.07, 2.5, 0.22], [0.15, 0.13, 2.19]]}, {"site": "H1", "mean": 0.65, "tensor": [[0.34, -0.04, -0.02], [-0.04, 0.35, 0.18], [-0.11, 0.3, 1.27]]}, {"site": "H2", "mean": 0.61, "tensor": [[0.59, 0.36, 0.13], [0.38, 0.94, 0.19], [0.09, 0.11, 0.3]]}, {"site": "H3", "mean": 0.83, "tensor": [[0.44, -0.1, 0.33], [-0.24, 0.47, -0.6], [0.41, -0.19, 1.59]]}, {"site": "H4", "mean": 0.92, "tensor": [[1.97, 0.69, 0.05], [0.41, 0.48, 0.03], [0.07, 0.01, 0.32]]}, {"site": "P1", "mean": 3.44, "tensor": [[3.66, -0.23, -0.15], [0.05, 3.42, 0.21], [0.2, -0.21, 3.24]]}, {"site": "P2", "mean": 3.49, "tensor": [[3.46, -0.19, 0.12], [0.02, 3.65, -0.25], [-0.3, 0.09, 3.36]]}, {"site": "O1", "mean": -1.22, "tensor": [[-1.13, -0.15, -0.11], [-0.15, -1.2, -0.05], [0.01, -0.09, -1.32]]}, {"site": "O2", "mean": -1.77, "tensor": [[-3.04, 0.47, -0.02], [0.42, -1.02, -0.02], [-0.05, -0.03, -1.26]]}, {"site": "O3", "mean": -1.69, "tensor": [[-1.5, 0.02, -0.08], [-0.07, -2.05, -0.55], [-0.19, -0.36, -1.53]]}, {"site": "O4", "mean": -1.67, "tensor": [[-1.99, -0.11, -0.52], [-0.05, -1.11, 0], [-0.43, 0.02, -1.92]]}, {"site": "O5", "mean": -1.55, "tensor": [[-1.07, -0.32, 0.01], [-0.26, -1.93, 0.69], [-0.08, 0.55, -1.66]]}, {"site": "O6", "mean": -1.71, "tensor": [[-1.25, 0.13, -0.24], [0, -2.25, 0.61], [-0.11, 0.43, -1.63]]}, {"site": "O7", "mean": -1.61, "tensor": [[-1.35, -0.03, -0.19], [-0.01, -1.86, -0.55], [-0.15, -0.63, -1.61]]}, {"site": "O8", "mean": -1.6, "tensor": [[-2.05, -0.32, 0.42], [-0.2, -0.89, 0.03], [0.38, -0.01, -1.87]]}], "infrared_active_frequencies_cm-1": [38, 49, 56, 75, 85, 126, 143, 150, 161, 177, 201, 211, 236, 267, 306, 326, 348, 373, 406, 452, 471, 503, 522, 560, 578, 661, 724, 774, 822, 897, 914, 946, 966, 981, 1070, 1089, 1152, 1172, 1285, 1361, 1667, 2564, 2617, 3387, 3420], "permittivity_that_each_adds": [1.04, 0.73, 1.29, 0.1, 0.14, 0.03, 0.01, 0.24, 0.2, 0.14, 0.15, 0.08, 0.06, 0.05, 0.01, 0.15, 0.02, 0.08, 0.03, 0.03, 0.14, 0.04, 0.09, 0.03, 0.01, 0.02, 0.03, 0.04, 0.01, 0.01, 0.12, 0.02, 0.05, 0.02, 0.08, 0.02, 0.05, 0.06, 0.01, 0.01, 0.0, 0.04, 0.06, 0.01, 0.02], "other_optical_frequencies_cm-1": [30, 37, 46, 55, 82, 93, 107, 117, 138, 154, 174, 196, 228, 246, 295, 306, 342, 379, 407, 450, 466, 503, 529, 546, 579, 661, 723, 782, 816, 896, 918, 957, 968, 991, 1062, 1091, 1157, 1187, 1280, 1361, 1669, 2512, 2629, 3387, 3418], "highest_polar_longitudinal_frequency_cm-1": 3451}, "ground_state": {"method": "r²SCAN", "program": "dft", "energy_above_hull_meV_per_atom": 0, "magnetic_order": "none"}, "notes_on_the_results": {"notes": ["Of the 5.59 that the ions add to the mean permittivity, 1.29 comes from the vibration at 56 cm⁻¹ (kinetic energy 47% Tl, 35% O and 15% P), 1.04 from that at 38 cm⁻¹ (52% Tl, 27% O and 13% P) and 0.73 from that at 49 cm⁻¹ (45% Tl, 32% O and 12% Zn). The polar vibrations' mean frequency, weighted by what each adds and taken over inverse squares, is 61 cm⁻¹.", "The lowest optical vibration's kinetic energy is 98% Tl, and the highest one's 92% H.", "A proton lies in a short hydrogen bond, which harmonic vibrations describe poorly.", "The structure's symmetry forbids piezoelectricity."], "on_the_method": {"known_error": "In our tests against measurements, in r²SCAN, electronic permittivities of main-group and closed-shell compounds were typically 4% too high (65 crystals), and static ones under 20 were 4% off (85, mostly measured at room temperature), but no tested crystal was molecular or hydrogen-bonded."}}, "run_times": {"this_property": ["r²SCAN DFPT Γ-point phonons, permittivity and Born charges with their ground state (31 atoms, 36 k-points, further k-points of its own for the field's response): 73 s on 16 vCPUs (Intel Xeon)."]}}